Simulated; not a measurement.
{"formula": "CePt4In", "space_group": "F-43m", "property": "orbital make-up of the electronic states", "method": {"name": "r²SCAN, with Löwdin's projections of the states", "program": "our DFT code", "known_error": "In our tests on 61 crystals, our DFT code and VASP agreed within 0.05 eV on a centre and 1 point on a share nine times in ten, but another choice of orbitals often changes a share by 10 to 60% of itself, and typically moves a centre by 0.1 eV, or by 0.3 for an early metal's d and 0.7 for a metal's p."}, "notes": ["Our DFT code projects the states on free atoms' orbitals, made orthogonal by Löwdin's method, and our own script averages over energy, so counts and shares are approximate.", "A shell's centre is the mean energy of the middle 80% of its filled states, over all its element's atoms, and its marks are the means around their 10% and 90% points. Its count includes its share of the bonds, so a formally empty shell has one too.", "Energies are from the Fermi level, and states are counted down to −12 eV, or −17 for Ce 5d, In 5s and In 5p. A shell may have gaps between its marks, so its centre is a mean and needn't be a level. Weight in a distant band can pull a mark far out, and the centre too.", "Densities of states are of both spins, and are converged to about 5%, except beside narrow peaks and in dips. Those at the Fermi level are averaged over about 0.1 eV, so beside a steep edge they take in its tail.", "The rest of the states lies in shells that aren't named, such as most elements' outer s, or in no orbital, as between the atoms. Most metals' empty p shells aren't projected on, so their neighbours' counts and shares take in part of that weight.", "The d shell of Ce is wide enough to take in part of the neighbours' states, so its weight in the filled states and at the Fermi level can be too high.", "These states are calculated without spin–orbit coupling, which would split Ce 4f, In 5p and Pt 5d.", "The remaining notes are on the crystal's structure and ground state.", "r²SCAN leaves the 4f electron of trivalent Ce at the Fermi level, which can make an insulator a metal. A partly filled 4f shell has several states in r²SCAN, and a calculation can end in one that is up to 0.1 eV per atom above the lowest."], "caution": "The crystal's structure or ground state is in some doubt; see the notes after the results.", "values": {"filled_shells": {"Ce 5d": {"electrons_per_atom": 2.4, "centre_eV": -3.63, "lower_mark_eV": -6.7, "upper_mark_eV": -1.0}, "Ce 4f": {"electrons_per_atom": 1.1, "centre_eV": -0.86, "lower_mark_eV": -3.3, "upper_mark_eV": 0.0}, "Pt 5d": {"electrons_per_atom": 8.9, "centre_eV": -3.58, "lower_mark_eV": -5.9, "upper_mark_eV": -1.4}, "In 5s": {"electrons_per_atom": 1.3, "centre_eV": -5.48, "lower_mark_eV": -7.9, "upper_mark_eV": -1.1}, "In 5p": {"electrons_per_atom": 1.8, "centre_eV": -3.78, "lower_mark_eV": -6.5, "upper_mark_eV": -0.3}}, "states_at_the_fermi_level_per_eV_per_atom": 0.81, "mean_states_per_eV_per_atom_in_ranges_from_the_fermi_level": {"−1.5 to 0 eV": 0.66, "−0.3 to 0 eV": 0.79, "0 to 0.3 eV": 0.45, "0 to 1.5 eV": 1.86}, "shares_at_the_fermi_level_percent": {"Ce 4f": 42, "Pt 5d": 24, "In 5p": 16, "Ce 5d": 8, "the rest": 10}, "states_at_the_fermi_level_per_eV_per_atom_of_its_element": {"Ce 5d": 0.39, "Ce 4f": 2.02, "Pt 5d": 0.29, "In 5s": 0.014, "In 5p": 0.78}}, "structure": {"cell": {"a": 7.621}, "sites": [["Ce", "4a", 0, 0, 0], ["Pt", "16e", 0.6244, 0.6244, 0.6244], ["In", "4c", 0.25, 0.25, 0.25]], "relaxed_in": "r²SCAN", "starting_structure": "a calculated one from the Materials Project"}, "ground_state": {"method": "r²SCAN", "program": "our DFT code", "energy_above_hull_meV_per_atom": 7, "magnetic_order": "none", "kind_of_order_is_decided_in_this_method": false}, "notes_on_the_results": {"notes": ["Within 1.5 eV of the Fermi level the density of states, per eV and atom and averaged over about 0.1 eV, is highest (8.28) at +0.45 eV. It stays above half of that from +0.38 to +0.58 eV. Within 1.5 eV of the Fermi level it is lowest (0.31) at −0.40 eV.", "The remaining notes are on the crystal's structure and ground state.", "A rougher run with a net moment of 1 μB held in the primitive cell lay 13.4 meV per atom lower, so a state with moments probably lies lower."]}, "run_times": {"this_property": ["Our DFT code, r²SCAN single point with density of states (6 atoms, 8×8×8 k-mesh, 15×15×15 k-mesh for the density of states): 54 s on 4 vCPUs (AMD EPYC)."]}}